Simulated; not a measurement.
{"formula": "YGaI", "space_group": "P-3m1", "property": "plasma frequency and Fermi velocity", "method": {"name": "r²SCAN+rVV10", "program": "The DFT code and BoltzTraP2 26.3.1", "known_error": "In our tests on 28 metals, its plasma frequencies missed the measured ones by 13% in the median and were mostly too high, most of all in the magnets Fe and FeSn, at 1.7 and 2.6 times the measured."}, "notes": ["BoltzTraP2 interpolated the bands from 362 irreducible k-points. The sums over the Fermi surface are at 300 K, without spin–orbit coupling. The plasma frequency is Drude's, unscreened. All electrons are taken to have one mean free path λ, which isn't calculated. Correlations that make electrons heavier are left out."], "caution": "Some of these results are doubtful; see the notes after them.", "values": {"plasma_frequency_eV": 1.26, "rms_fermi_velocity_1e5_m_per_s": 2.82, "resistivity_times_mean_free_path_1e-16_ohm_m2": 91.9, "lowest_plasma_frequency_eV": 0.71, "highest_plasma_frequency_eV": 1.46, "resistivity_times_mean_free_path_along_best_axis_1e-16_ohm_m2": 70.6, "resistivity_times_mean_free_path_along_worst_axis_1e-16_ohm_m2": 233}, "structure": {"cell": {"a": 4.158, "c": 11.46}, "sites": [["Y", "2c", 0, 0, 0.1756], ["Ga", "2d", "1/3", "2/3", 0.0286], ["I", "2d", "1/3", "2/3", 0.6499]], "relaxed_in": "r²SCAN+rVV10", "starting_structure": "a calculated one from the Materials Project"}, "ground_state": {"method": "r²SCAN+rVV10", "program": "dft", "energy_above_hull_meV_per_atom": 0, "magnetic_order": "none"}, "notes_on_the_results": {"notes": ["The plasma frequency is 1.46 eV in the ab plane and 0.71 along c, with a root mean square of 1.26. On their own k-mesh, these sums have 0.22 states per eV and atom at the Fermi level.", "The resistivity times λ is 70.6 × 10⁻¹⁶ Ω m² in the ab plane and 233 along c, with a harmonic mean of 91.9.", "In this method it has few carriers, whose number rests on a slight overlap of the bands, so these figures are only rough."]}, "run_times": {"this_property": ["r²SCAN+rVV10 single point with band energies (6 atoms, 400 k-points, bands at 58 k-points): 11 s on 4 vCPUs (AMD EPYC).", "r²SCAN+rVV10 single point with band energies, 4 runs (6 atoms, 400 k-points): from 6 s (bands at 152 k-points) to 14 s (bands at 320 k-points) on 16 vCPUs (AMD EPYC), summing to 42 s.", "BoltzTraP2, band interpolation and Boltzmann transport, 3 runs (6 atoms, 4 bands): from 3 s (58 irreducible k-points) to 4 s (362 irreducible k-points) on 4 vCPUs (Intel Xeon), summing to 10 s.", "Together these used 13 vCPU-minutes."]}}